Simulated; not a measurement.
{"formula": "Ti4NbIr3", "space_group": "Pmmm", "property": "electric field gradients and quadrupole couplings", "method": {"name": "r²SCAN", "program": "dft", "known_error": "These runs use's own PAW data, which differ from the ground state's."}, "notes": ["The gradients are for atoms at rest. Vzz is the tensor's principal value of largest size. A coupling is the size of eQVzz/h, for the isotope's tabulated quadrupole moment Q (Stone, IAEA, INDC(NDS)-0833, 2021). A site's number counts its element's sites in the structure's order.", "Spin–orbit coupling is left out, which can move the gradients at and beside Ir. In our tests it moved some heavy elements' by next to nothing, and Bi's in Bi₂Se₃ by over half."], "caution": "Some of these results are doubtful; see the notes after them.", "values": {"sites": {"Ti1": {"Vzz_1e21_V_per_m2": 0.47, "asymmetry": 0.53, "isotope": "49Ti", "quadrupole_coupling_size_MHz": 2.82, "highest_NQR_line_MHz": 0.586}, "Ti2": {"Vzz_1e21_V_per_m2": 1.1, "asymmetry": 0.52, "isotope": "49Ti", "quadrupole_coupling_size_MHz": 6.57, "highest_NQR_line_MHz": 1.37}, "Ti3": {"Vzz_1e21_V_per_m2": 0.63, "asymmetry": 0.39, "isotope": "49Ti", "quadrupole_coupling_size_MHz": 3.78, "highest_NQR_line_MHz": 0.797}, "Nb": {"Vzz_1e21_V_per_m2": -7.19, "asymmetry": 0.29, "isotope": "93Nb", "quadrupole_coupling_size_MHz": 55.6, "highest_NQR_line_MHz": 9.2}, "Ir1": {"Vzz_1e21_V_per_m2": 8.42, "asymmetry": 0.32, "Vzz_axis": "along a", "isotope": "191Ir", "quadrupole_coupling_size_MHz": 166, "highest_NQR_line_MHz": 84.5}, "Ir2": {"Vzz_1e21_V_per_m2": 18.9, "asymmetry": 0.05, "Vzz_axis": "along a", "isotope": "191Ir", "quadrupole_coupling_size_MHz": 373, "highest_NQR_line_MHz": 187}}}, "structure": {"cell": {"a": 3.142, "b": 4.394, "c": 8.837}, "sites": [["Ti", "1a", 0, 0, 0], ["Ti", "1c", 0, 0, 0.5], ["Ti", "2r", 0, 0.5, 0.2521], ["Nb", "1f", 0.5, 0.5, 0], ["Ir", "1h", 0.5, 0.5, 0.5], ["Ir", "2s", 0.5, 0, 0.2585]], "relaxed_in": "r²SCAN", "starting_structure": "a calculated one from the Alexandria database"}, "ground_state": {"method": "r²SCAN", "program": "dft", "energy_above_hull_meV_per_atom": 20, "magnetic_order": "none"}, "notes_on_the_results": {"notes": ["By Löwdin's projections in the DFT code, Ir1's d orbitals hold 8.00 electrons, and dxy + dx²−y² − (dxz + dyz)/2 − dz² is −0.05, with z along the axis of Vzz; Ir2's d orbitals hold 7.98 electrons, and dxy + dx²−y² − (dxz + dyz)/2 − dz² is +0.01, with z along the axis of Vzz. These counts move charge from anions to cations, so they compare only between sites with like neighbours, and to about 0.03 electron. A positive imbalance makes Vzz more positive, but uneven p orbitals, which aren't counted, often outweigh it.", "The gradient at Ir1 and Ir2 is less sure than the known error says.", "At Ti1, Ti2, Ti3 and Nb, a coarser mesh of k-points may change the gradient by up to a quarter, or by 0.04 × 10²¹ V/m² where it is small."]}, "run_times": {"this_property": ["r²SCAN single point with electric field gradients (8 atoms, 3,276 k-points): 1.7 min on 4 vCPUs (Intel Xeon).", "r²SCAN single point with electric field gradients on a coarser k-mesh as a check (8 atoms, 1,400 k-points): 38 s on 4 vCPUs (Intel Xeon).", "r²SCAN single point (8 atoms, 704 k-points): 38 s on 4 vCPUs (AMD EPYC).", "Together these used 12 vCPU-minutes."]}}